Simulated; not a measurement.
{"series": "addition to dangling bonds, as the face changes (reaction: SiHCl(g) → SiHCl*; crystal: Si; cover of the other sites: H; site's atoms: Ge and Ge)", "what_changes": "the face", "about": "These values are gathered from the members' own records, and the series may have further members that aren't given here. A pair of members is compared in the methods that have both. The methods disagree on it if two put it in opposite orders, each by more than any stated margin, and it's otherwise too close to tell if one is within that margin. Signs are counted likewise. A percentage is null where the mean size is within the margin. Agreement between methods doesn't show that they're right.", "quantities": [{"quantity": "the largest rise on the whole way from the reactants to the products, any desorption included, in eV", "methods_and_checks": [{"for": ["(001)-2×1, at the two atoms of one dimer (bare Ge and bare Ge)"], "about": "Plane-wave PAW DFT on slabs in the DFT code, with no zero-point terms. A learned potential proposed the structures, r²SCAN+rVV10 converged them, and any other method is a single point on those. This sort of step missed our check against measurements. Against the measured activation energy of acetylene's sticking on Si(001), with zero-point terms added and the lowest of our mechanisms, r²SCAN+rVV10 was 0.50 eV too low (311% of its size). On the same structures the error was 0.48 eV (302%) in HSE06-D3(BJ), 0.41 eV (255%) in rev-vdW-DF2, 0.01 eV (6%) in RPBE. An apparent activation energy of sticking is only a rough measure of the saddle's energy from the gas. RPBE has no dispersion term, so can put a state that dispersion binds, as it does a large adsorbed molecule, far too high. The methods' agreement is therefore also counted without it."}, {"for": ["(110), at two bonded surface atoms (bare Ge and bare Ge)"], "about": "Plane-wave PAW DFT on slabs in the DFT code, with no zero-point terms. A learned potential proposed the structures, r²SCAN+rVV10 converged them, and any other method is a single point on those. This sort of step missed our check against measurements. Against the measured activation energy of acetylene's sticking on Si(001), with zero-point terms added and the lowest of our mechanisms, r²SCAN+rVV10 was 0.50 eV too low (311% of its size). On the same structures the error was 0.48 eV (302%) in HSE06-D3(BJ), 0.41 eV (255%) in rev-vdW-DF2, 0.01 eV (6%) in RPBE. An apparent activation energy of sticking is only a rough measure of the saddle's energy from the gas. RPBE has no dispersion term, so can put a state that dispersion binds, as it does a large adsorbed molecule, far too high. The methods' agreement is therefore also counted without it. A value “on a cluster” is a hybrid's on the slab, corrected to the named method on a cluster that is cut from it, and so isn't independent of that hybrid's."}], "members": [{"member": "(001)-2×1, at the two atoms of one dimer (bare Ge and bare Ge)", "note": "Its own record lists a doubt. Its barrier counts from a state that already has one of the new bonds, so its saddle is only the later part's.", "r²SCAN+rVV10": 0.16, "HSE06-D3(BJ)": 0.17, "rev-vdW-DF2": 0.13, "RPBE": 0.16, "ωB97M-V": 0.17}, {"member": "(110), at two bonded surface atoms (bare Ge and bare Ge)", "note": "No saddle was found.", "r²SCAN+rVV10": 0.0}]}]}